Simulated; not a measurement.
{"formula": "Ba2Ag5Sn3", "space_group": "Ibam", "property": "Bader charges", "method": {"name": "r²SCAN, with Bader's analysis of the density", "program": "our DFT code", "known_error": "In our tests on over 100 crystals, our DFT code's and VASP's mean charges of an element differed by 0.01 e in the median, and by about 0.3 e at most, in perchlorates, where our DFT code's match a calculation with all the electrons."}, "notes": ["Sites are numbered by element in the order of the structure's list, and are given only where an element's atoms differ by 0.05 e or more.", "A Bader charge is not an oxidation state: in a salt it's usually smaller, and in an alloy it also counts how the atoms share the space.", "Our own script averages the atoms' charges, and gives any maximum of the density on a bond between two like atoms of a non-metal or metalloid to those atoms.", "Electrons between the atoms, as in an electride, count as an atom's unless the density has a maximum there.", "The values leave out spin–orbit coupling."], "structure": {"cell": {"a": 11.458, "b": 13.382, "c": 6.871}, "sites": [["Ba", "8j", 0.2353, 0.1241, 0], ["Ag", "4a", 0, 0, 0.25], ["Ag", "8g", 0, 0.2683, 0.25], ["Ag", "8j", 0.1428, 0.3851, 0], ["Sn", "4b", 0.5, 0, 0.25], ["Sn", "8j", 0.1178, 0.8653, 0]], "relaxed_in": "r²SCAN", "starting_structure": "a calculated one from the Alexandria database"}, "values": {"mean_charges_e": {"Ba": 1.3, "Ag": -0.41, "Sn": -0.19}, "charges_of_unlike_sites_e": {"Ag1": -0.45, "Ag2": -0.31, "Ag3": -0.48, "Sn1": -0.08, "Sn2": -0.24}, "mean_basin_volumes_Å3": {"Ba": 27.9, "Ag": 24.4, "Sn": 28.4}}, "ground_state": {"method": "r²SCAN", "program": "our DFT code", "energy_above_hull_meV_per_atom": 47, "magnetic_order": "none"}, "run_times": {"this_property": ["Our DFT code, r²SCAN single point with Bader charges (20 atoms, 192 k-points): 42 s on 16 vCPUs (Intel Xeon)."]}}